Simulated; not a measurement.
{"what": "the Si 2p and O 1s XPS lines at a defect", "defect": "a vacancy of O", "place": "0.2 Å into the Si from interface 4, the lower (001) face of Si under SiO₂", "stack": "HfO₂/SiO₂ on Si(001)", "series": ["XPS lines: the O vacancy in a stack of HfO₂/SiO₂ on Si(001), by its depth at interface 4, the lower (001) face of Si under SiO₂"], "model": "The clean cell has 289 atoms and is 10.9 × 10.9 Å in the plane. It repeats 16 Å of Si, 6 Å of amorphous SiO₂, 10 Å of amorphous HfO₂ and 6 Å of amorphous SiO₂, with no vacuum. The cell is a periodic stack of 16 Å of Si(001), at its own r²SCAN lattice in the plane, and 10 Å of amorphous HfO₂, of about 9.5 g/cm³, with 6 Å of amorphous SiO₂ between them on each side. The channel's two faces have 24 Si–O and 4 Si–H bonds, and 2 Si–Si between their own atoms. The film has just enough oxygen to close every shell. The learned potentials NEP89 and PET-MAD melted the film and cooled it over about 160 ps, with restraints that kept the faces' chosen bonds, the layers and a small dipole, and kept it from crystallising. It was chosen from several such quenches for a clean gap and a weak field in the channel, in r²SCAN. r²SCAN made and undid 24 defects in it, to let it settle, and relaxed its atoms and its period. A real interface has many local structures, and this is only one model.", "method": "XPS binding energies by ΔSCF in VASP 6.6.1, with plane waves to 420 eV and PAW potentials, in the screened hybrid HSE06, the meta-GGA r²SCAN and the GGA PBEsol, each self-consistent. A binding energy is the total energy with one core electron taken from one atom, less the ground state's, with the atoms held. The valence electrons relax about the hole. The hole is spherical and has no spin, and the other core electrons are frozen, so there are no multiplets, spin–orbit splittings, satellites or widths. The structures were relaxed beforehand in our DFT code's HSE06. The runs have the one k-point (¼, ¼, ¼). The electron leaves the cell, and the hole's periodic images are removed by this study's own solution of Komsa and Pasquarello's model, with the layers' calculated optical permittivities. That leaves a lone hole at its nearest interface, with the thick layer on each side going on for ever, and with any layer of under 8.5 Å between them as it is. No layer has free carriers. The defect has the lowest form that a search found near its site, from starts that were built by rule or proposed by learned potentials. It's named as it was built, and its bonds show what it became. Only a few of the added and near atoms have a hole. Most near ones were picked for a bond to an added atom or for the largest change of their potential in our DFT code, so they aren't typical. Each charge has the spin that a search for lower electronic states found in our DFT code, and keeps it with the hole. Of the charges that stayed at the defect, those given are up to three that HSE06 has lowest as the Fermi level crosses the gap of Si, with the one at its top, and the neutral one of a bare O vacancy. None under −4 was tried, and those over +4 only for some impurities and added protons. The defect's own images are removed by that model too, with static permittivities, and its cell is lined up with the clean stack at the far atoms. The PAW files are H, Hf_sv_GW, O and Si_GW. VASP's warning from BRMIX comes once, as a charged cell's run starts from neutral atoms' densities, and is harmless there. Where mixing didn't settle, a run went on by direct minimisation, and any error from FEXCP is that first try's.", "known_errors": "Against measurements, this study's HSE06 values (r²SCAN's at metals) were off on average by 0.32 eV (28.4%) in 55 shifts of atoms at interfaces or defects (with the right sign in 50 of the 51 of 0.3 eV or more), 0.33 eV (12.1%) in 16 shifts between layers (with the right sign in 16 of the 16 of 0.3 eV or more) and 0.42 eV (42% of a typical shift of 1 eV) in 38 lines counted from another element's or from a metal's Fermi level. Our marks are 25% with nine right signs in ten for each of the first two groups, and 0.5 eV for the third. By those, the first misses. Without GeO₂'s values, whose miss led us to change Ge's PAW file, the first group was 0.29 eV (26.6%) off, and the first misses. 49 more measured values have no calculated one. A measured peak's assignment to a bonding is itself often inferred, and some were measured on another shell, as Ga's and Ge's 3d. Of the shifts in the first two groups, Si's 36 were 0.20 eV (10.8%) off; O's 12 were 0.50 eV (32.1%) off. As a test of the frozen core, HSE06's shifts between gas molecules were set against all-electron ΔSCF in PySCF: Si 2p was, on average over 5 shifts, 0.26 eV (12%) too large; O 1s was, on average over 15 shifts, 0.02 eV (1%) off. In r²SCAN, a cell of twice the area moved six shifts in three clean stacks by up to 0.04 eV (4% of a shift of 1 eV), and a 4 × 4 mesh of k-points by up to 0.01. A shift between two layers includes this model's interface dipole. Its error can only be judged from the band offsets, which have the functional's own error too. In our DFT code's HSE06 its barrier for holes from Si into amorphous SiO₂, as a mean over its interfaces, is 0.61 eV (14%) under the median of 4 laboratories' measurements. In our DFT code's HSE06 its barrier for holes from amorphous HfO₂ into amorphous SiO₂, as a mean over its interfaces, is 0.54 eV (53%) under the median of 2 laboratories' measurements. Over this study's defects the size checks average 0.02, 0.03 and 0.07 eV at charges 0, ±1 and ±2 (about 9, 3 and 6% of the initial-state changes), though far-reaching forms have none. At ±3 and ±4, where few have one, the correction for the defect's images averages 0.4 eV (25%). No higher charge has one, so those are the least sure. ", "notes": ["A hole and its periodic images can pull an empty level under the filled ones, and the lowest state then has electrons in that level, which sudden photoemission need not put there. Where that happened or was likely, or the run didn't settle, the value is instead that of the state which direct minimisation reaches from the ground state's orbitals, with no empty bands, of which VASP warns. That is so in PBEsol for O212 in the clean stack and O142 in the clean stack, and in r²SCAN and PBEsol for O247 in the clean stack."], "conventions": "A shift is positive where the binding energy is higher, and counts from a layer's mean line in the clean stack: Si 2p from that of the Si and O 1s from that of the amorphous SiO₂ between interfaces 1 and 2. A mean line is that of the layer's regular inner atoms, with their mean initial state and the mean screening of up to three of them. A shift's initial-state part is that of the core's Kohn–Sham level in the ground state, and its final-state part is the rest, which comes from how the hole is screened. Each binding energy is calculated as a difference from the same line in a gas, and put on an absolute scale by the measured Si 2p at 107.3 eV in SiH₄ (as given in Ozaki, arXiv:1607.05544, 2016) and O 1s at 539.9 eV in H₂O (as given in Huang, J. Chem. Theory Comput., 20, 7990, 2024). A shift uses no measured value. The valence edge of Si is its bulk's, at the layer's middle in the clean stack, in each functional's own bands, and a crystal's includes spin–orbit coupling. Its distance from this cell's last filled level is our DFT code's, with r²SCAN's for PBEsol. A measurement from the Fermi level is higher by that level's height over the edge. An IAO charge is an atom's charge in our DFT code's intrinsic atomic orbitals, in HSE06, without the hole. Atoms keep their numbers in the clean stack. A depth counts from the plane that divides two layers, which an interface's own atoms can lie on either side of. Interface 1 is the upper (001) face of Si under SiO₂. Interface 2 is the first interface of SiO₂ with HfO₂. Interface 3 is the second interface of SiO₂ with HfO₂. Interface 4 is the lower (001) face of Si under SiO₂. Added atoms follow the last. A change is an atom's binding energy with the defect, less its own in the clean stack. Places in Å count from the defect's centre, with z across the layers. A size check is what a cell of twice the area, relaxed again, would add to a line's initial-state part, going by the potential at that atom in our DFT code's HSE06. The values don't include it.", "mean_lines_of_the_clean_stack": [{"line": "Si 2p", "layer": "Si", "inner_atoms": 64, "of_which_a_hole_counts_in_the_mean": 1, "shift_eV": "the zero", "Si 2p binding energy from the valence edge of Si, eV": {"HSE06": 99.13, "r²SCAN": 99.28, "PBEsol": 99.59}, "standard_deviation_of_their_initial_state_shifts_in_PBEsol_eV": 0.07, "slope_of_the_layer's_initial_state_shifts_along_z_in_PBEsol_eV_per_nm": 0.03, "part of the line that is screening by the other layers, in the continuum model, eV": 0.02}, {"line": "Si 2p", "layer": "amorphous SiO₂ between interfaces 1 and 2", "inner_atoms": 9, "of_which_a_hole_counts_in_the_mean": 3, "shift_eV": {"HSE06": 3.74, "r²SCAN": 3.83, "PBEsol": 3.45}, "Si 2p binding energy from the valence edge of Si, eV": {"HSE06": 102.87, "r²SCAN": 103.11, "PBEsol": 103.04}, "standard_deviation_of_their_initial_state_shifts_in_PBEsol_eV": 0.21, "slope_of_the_layer's_initial_state_shifts_along_z_in_PBEsol_eV_per_nm": -0.34, "part of the line that is screening by the other layers, in the continuum model, eV": -0.54}, {"line": "O 1s", "layer": "amorphous SiO₂ between interfaces 1 and 2", "inner_atoms": 14, "of_which_a_hole_counts_in_the_mean": 3, "shift_eV": "the zero", "O 1s binding energy from the valence edge of Si, eV": {"HSE06": 531.96, "r²SCAN": 532.28, "PBEsol": 532.44}, "standard_deviation_of_their_initial_state_shifts_in_PBEsol_eV": 0.16, "slope_of_the_layer's_initial_state_shifts_along_z_in_PBEsol_eV_per_nm": -0.34, "part of the line that is screening by the other layers, in the continuum model, eV": -0.54}, {"line": "O 1s", "layer": "amorphous HfO₂", "inner_atoms": 27, "of_which_a_hole_counts_in_the_mean": 3, "shift_eV": {"HSE06": -1.33, "r²SCAN": -1.4, "PBEsol": -1.32}, "O 1s binding energy from the valence edge of Si, eV": {"HSE06": 530.63, "r²SCAN": 530.88, "PBEsol": 531.12}, "standard_deviation_of_their_initial_state_shifts_in_PBEsol_eV": 0.23, "slope_of_the_layer's_initial_state_shifts_along_z_in_PBEsol_eV_per_nm": 0.02, "part of the line that is screening by the other layers, in the continuum model, eV": 0.01}, {"line": "Si 2p", "layer": "amorphous SiO₂ between interfaces 3 and 4", "inner_atoms": 8, "of_which_a_hole_counts_in_the_mean": 3, "shift_eV": {"HSE06": 3.92, "r²SCAN": 4.01, "PBEsol": 3.61}, "Si 2p binding energy from the valence edge of Si, eV": {"HSE06": 103.06, "r²SCAN": 103.29, "PBEsol": 103.2}, "standard_deviation_of_their_initial_state_shifts_in_PBEsol_eV": 0.54, "slope_of_the_layer's_initial_state_shifts_along_z_in_PBEsol_eV_per_nm": -0.11, "part of the line that is screening by the other layers, in the continuum model, eV": -0.56}, {"line": "O 1s", "layer": "amorphous SiO₂ between interfaces 3 and 4", "inner_atoms": 16, "of_which_a_hole_counts_in_the_mean": 3, "shift_eV": {"HSE06": 0.06, "r²SCAN": 0.05, "PBEsol": 0.03}, "O 1s binding energy from the valence edge of Si, eV": {"HSE06": 532.02, "r²SCAN": 532.33, "PBEsol": 532.47}, "standard_deviation_of_their_initial_state_shifts_in_PBEsol_eV": 0.33, "slope_of_the_layer's_initial_state_shifts_along_z_in_PBEsol_eV_per_nm": -0.11, "part of the line that is screening by the other layers, in the continuum model, eV": -0.53}], "the_same_atoms_in_the_clean_stack": [{"atom": "Si2", "place": "0.3 Å into the Si from interface 4", "bonds_angstrom": {"O109": 1.632, "O112": 1.664, "Si12": 2.376, "Si13": 2.388}, "iao_charge": 1.06, "Si 2p shift, eV": {"HSE06": 1.99, "r²SCAN": 2.02, "PBEsol": 1.8}, "parts_of_PBEsol's_shift_eV": {"initial_state": 1.18, "final_state": 0.62}}, {"atom": "Si1", "place": "0.5 Å into the Si from interface 4", "bonds_angstrom": {"O109": 1.628, "O111": 1.662, "Si9": 2.313, "Si10": 2.399}, "iao_charge": 1.06, "Si 2p shift, eV": {"HSE06": 1.89, "r²SCAN": 1.92, "PBEsol": 1.7}, "parts_of_PBEsol's_shift_eV": {"initial_state": 1.07, "final_state": 0.63}}, {"atom": "O152", "place": "2.4 Å into the amorphous SiO₂ from interface 4", "bonds_angstrom": {"Si228": 1.642, "Si185": 1.644}, "bond_angles_degrees": [143], "iao_charge": -0.92, "O 1s shift, eV": {"HSE06": 0.08, "r²SCAN": 0.07, "PBEsol": 0.04}, "parts_of_PBEsol's_shift_eV": {"initial_state": 0.16, "final_state": -0.12}}], "with_the_defect": [{"charge": "0", "net_spin_moment_mu_B": 0, "Fermi levels at which our DFT code's HSE06 has it lowest of the charges that stayed at the defect, in eV over the valence edge of Si where that layer comes nearest, in a gap of 1.13 eV": [0.0, 1.13], "place": "0.2 Å into the Si from interface 4", "new_bonds_angstrom": {"Si1–Si2": 2.54}, "atoms_with_a_hole": [{"atom": "Si2", "which": "1.3 Å from the defect's centre", "place": "0.4 Å into the Si from interface 4", "bonds_angstrom": {"O112": 1.678, "Si12": 2.391, "Si13": 2.41, "Si1": 2.539}, "iao_charge": 0.54, "Si 2p shift, eV": {"HSE06": 1.31, "r²SCAN": 1.3, "PBEsol": 1.17}, "parts_of_PBEsol's_shift_eV": {"initial_state": 0.96, "final_state": 0.21}, "change_eV": {"HSE06": -0.68, "r²SCAN": -0.73, "PBEsol": -0.63}, "parts_of_PBEsol's_change_eV": {"initial_state": -0.23, "final_state": -0.4}, "size_check_eV": -0.01}, {"atom": "Si1", "which": "1.3 Å from the defect's centre", "place": "0.5 Å into the Si from interface 4", "bonds_angstrom": {"O111": 1.686, "Si9": 2.341, "Si10": 2.417, "Si2": 2.539}, "iao_charge": 0.52, "Si 2p shift, eV": {"HSE06": 1.25, "r²SCAN": 1.24, "PBEsol": 1.12}, "parts_of_PBEsol's_shift_eV": {"initial_state": 0.89, "final_state": 0.23}, "change_eV": {"HSE06": -0.64, "r²SCAN": -0.68, "PBEsol": -0.59}, "parts_of_PBEsol's_change_eV": {"initial_state": -0.17, "final_state": -0.42}, "size_check_eV": -0.01}, {"atom": "O152", "which": "3.6 Å from the defect's centre", "place": "2.4 Å into the amorphous SiO₂ from interface 4", "bonds_angstrom": {"Si228": 1.639, "Si185": 1.645}, "bond_angles_degrees": [144], "iao_charge": -0.92, "O 1s shift, eV": {"HSE06": 0.12, "r²SCAN": 0.1, "PBEsol": 0.07}, "parts_of_PBEsol's_shift_eV": {"initial_state": 0.21, "final_state": -0.14}, "change_eV": {"HSE06": 0.04, "r²SCAN": 0.04, "PBEsol": 0.03}, "parts_of_PBEsol's_change_eV": {"initial_state": 0.06, "final_state": -0.03}, "size_check_eV": -0.01}], "near_atoms_angstrom": {"Si2": [0.91, 0.89, 0.17], "Si1": [-1.02, -0.76, 0.25], "O112": [1.35, 1.28, -1.4], "O111": [-1.92, -0.96, -1.15], "O194": [-0.44, 0.17, -2.85], "Si10": [0.01, -2.6, 1.43], "Si228": [1.18, 0.39, -2.75], "Si12": [0.12, 2.67, 1.56], "Si13": [2.73, 0.03, 1.5], "Si9": [-2.69, 0.06, 1.68], "Si243": [-1.97, -0.39, -2.66], "Si18": [1.42, -1.36, 2.88], "O152": [2.28, -0.81, -2.61], "Si17": [-1.33, 1.45, 2.97], "O113": [-1.05, 3.56, -1.2], "Si26": [0.06, 0.02, 4.24], "H114": [1.88, -3.7, -0.97]}, "PBEsol's initial-state changes of the near atoms' lines, with no hole, eV": {"Si2 2p": -0.23, "Si1 2p": -0.17, "O112 1s": 0.05, "O111 1s": 0.02, "O194 1s": -0.01, "Si10 2p": 0.1, "Si228 2p": -0.01, "Si12 2p": 0.06, "Si13 2p": 0.11, "Si9 2p": 0.12, "Si243 2p": -0.03, "Si18 2p": -0.09, "O152 1s": 0.06, "Si17 2p": -0.13, "O113 1s": 0.0, "Si26 2p": -0.01}}], "agreement_of_the_functionals_on_the_changes": {"margin": 0.1, "all methods": {"on_each_atom's_sign": {"agree": 2, "disagree": 0, "too_close_to_tell": 1}, "on_each_pair's_order": {"agree": 2, "disagree": 0, "too_close_to_tell": 1}}, "r²SCAN against HSE06": {"on_each_atom's_sign": {"agree": 2, "disagree": 0, "too_close_to_tell": 1}, "on_each_pair's_order": {"agree": 2, "disagree": 0, "too_close_to_tell": 1}, "mean_difference": -0.03, "mean_absolute_difference_as_percent_of_the_mean_size": 6.6, "mean_absolute_difference_in_changes_between_atoms_as_percent_of_their_mean_size": 6.9}, "PBEsol against HSE06": {"on_each_atom's_sign": {"agree": 2, "disagree": 0, "too_close_to_tell": 1}, "on_each_pair's_order": {"agree": 2, "disagree": 0, "too_close_to_tell": 1}, "mean_difference": 0.03, "mean_absolute_difference_as_percent_of_the_mean_size": 8.1, "mean_absolute_difference_in_changes_between_atoms_as_percent_of_their_mean_size": 8.3}}, "median minutes for one hole on 32 CPUs, with each functional starting from the last one's orbitals": {"PBEsol": 8.7, "r²SCAN": 9.7, "HSE06": 66.8}, "run_times": ["single points of the ground state in VASP, in PBEsol, then r²SCAN, then HSE06, 2 runs (288 to 289 atoms): 4,822 to 5,085 s each on 32 vCPUs (AMD EPYC).", "single points with a core hole in VASP, in PBEsol, then r²SCAN, then HSE06, 22 runs (288 to 289 atoms): 2,833 to 15,198 s each on 32 vCPUs (AMD EPYC, Intel Xeon).", "single points with a core hole and no empty bands in VASP, from PBEsol's ground state, in PBEsol, 2 runs (289 atoms): 445 to 463 s each on 32 vCPUs (AMD EPYC).", "single points with a core hole and no empty bands in VASP, from PBEsol's ground state, in PBEsol, then r²SCAN (289 atoms): 1,082 s on 32 vCPUs (AMD EPYC)."]}